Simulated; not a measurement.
{"formula": "LiTiO(PO4)", "space_group": "Pnma", "property": "refractive index and optical absorption", "method": {"name": "r²SCAN by independent particles, moved to HSE06's gap, without excitons, local fields, phonons or spin–orbit coupling", "program": "dft", "known_error": "In our tests on 54 crystals with direct gaps over 1.2 eV, it missed the refractive index measured below the gap by 3% on average, while Abbe numbers were about a quarter too high, and absorption near the edge was often only half the measured."}, "notes": ["The onsets share the error of HSE06's gap. In our tests on 35 oxides of early transition metals to which it gave over 4 eV, HSE06's gap was always wider than the measured one, mostly an edge of absorption, by 1.0 eV on average.", "Coordinates of k are in the reciprocal axes of the conventional cell.", "The remaining notes are on the crystal's structure and ground state.", "In a wide-gap oxide of Ti, V, Nb, Ta, Mo or W, the gap in r²SCAN is typically 0 to 15% below the measured edge of absorption, by our tests."], "values": {"refractive_index_at_long_wavelengths": 1.85, "electronic_permittivity": 3.42, "refractive_index_at_589_nm": 1.88, "refractive_index_at_589_nm_by_polarisation": {"along a": 2.0, "along b": 1.81, "along c": 1.84}, "birefringence_at_long_wavelengths": 0.172, "birefringence_at_589_nm": 0.188, "abbe_number": 34, "onset_of_direct_absorption_at_1_per_μm_eV": 5.18, "onset_above_band_gap_eV": 0.1, "onset_of_direct_absorption_at_10_per_μm_eV": 5.51, "direct_absorption_at_589_nm_per_μm": 0, "efficiency_of_an_ideal_solar_cell_0.5_μm_thick_by_direct_absorption_percent": 0.0}, "structure": {"cell": {"a": 7.377, "b": 6.385, "c": 7.244}, "sites": [["Li", "4a", 0, 0, 0], ["Ti", "4c", 0.1654, 0.25, 0.2796], ["P", "4c", 0.374, 0.25, 0.8714], ["O", "4c", 0.0489, 0.25, 0.5141], ["O", "4c", 0.206, 0.25, 0.9984], ["O", "4c", 0.3889, 0.25, 0.3456], ["O", "8d", 0.1282, 0.5563, 0.2464]], "relaxed_in": "r²SCAN", "starting_structure": "a measured one from the Crystallography Open Database"}, "ground_state": {"method": "r²SCAN", "program": "dft", "energy_above_hull_meV_per_atom": 0, "magnetic_order": "none"}, "notes_on_the_results": {"notes": ["Every transition is moved up by 1.42 eV, which makes the least direct gap 5.12 eV, as in HSE06. The band gap in HSE06 is 5.08 eV, and without phonons nothing is absorbed between the two.", "The transition across r²SCAN's least direct gap, at a point near k = (0, 0, 0.41), is weak: its Kane energy 2|p|²/m is 0.01 eV, as a mean over polarisations (0.04 along a, 0.00 along b and 0.00 along c). That is summed over the 2 transitions within about 0.03 eV of the lowest. The first transition at that point whose mean Kane energy is 1 eV or more lies 1.07 eV higher.", "The polarisations' onsets lie close together: their spread, from where one reaches 1 per μm to where all do, is 0.04 eV.", "Up to 12 eV, the mean ε₂, smoothed, has peaks of 5.5 at 6.7 eV, 2.8 at 8.6 eV and 2.9 at 9.5 eV."]}, "run_times": {"this_property": ["HSE06 single point with band energies (32 atoms, 3×3×3 k-mesh, bands at 8 k-points): 30 s on 16 vCPUs (AMD EPYC).", "r²SCAN single point with independent-particle optics, 2 runs (32 atoms, 54 k-points): 37 s (1 k-point for the optics, 70 empty bands) and 17 min (101 empty bands) on 4 vCPUs (AMD EPYC).", "Together these used 80 vCPU-minutes."]}}